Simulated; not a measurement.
{"material": "amorphous Ti₀.₉Ta₀.₁O₁.₇₆N₀.₂ on 4H-SiC", "family": "amorphous insulators on GaN and silicon carbide", "design": {"channel": "4H-SiC", "host": "Ti", "guest": "Ta", "share": 0.1, "nitrogen": 0.1}, "what": "one periodic stack of amorphous Ti₀.₉Ta₀.₁O₁.₇₆N₀.₂ and 4H-SiC(0001), with two interfaces", "formula": "Ta3Ti30C120H24N7O69Si120", "method": "Quenched from the melt with the learned potential PET-MAD, and partly relaxed in r²SCAN with the channel's inner planes held. The barriers use this stack's line-up, HSE06 edges for the channel, and dielectric-dependent PBE0 edges for the vibrating glass. The channel is two mirrored halves, whose backs are capped with hydrogen and face each other across a gap.", "check_against_measurements": {"summary": "Barriers for holes were compared with 18 photoemission values from three groups, mostly of simple oxides on GaN. A change of insulator within one group's values was 0.63 eV off, against 1.03 eV for predicting no change, but among the metal oxides alone it was hardly better than predicting no change. Barriers for electrons failed the same check (1.6 eV off, no better than no change), and oxynitrides, the interface's own dipole and the other properties are unchecked.", "properties": {"barrier for holes": {"bar": "missed, with an error in a change of 0.63 eV, where 0.5 was allowed and predicting no change gives 1.03", "least_change_taken_as_resolved": "0.65 eV"}}, "failed": {"barrier for electrons": "an error in a change of 1.63 eV, against a bar of 0.50 and 1.60 for predicting no change"}}, "known_limit": "Against 12 measured cases on GaN and SiC, ten of this method's conduction edges were within about 0.8 eV, as often high as low. MgO's was about 3 eV too low, and that of an oxide of Al and Ti 1.5 eV too high. So a change in the barrier for electrons between insulators was no better than predicting none.", "caveats": ["By our own rule, a cell is partly crystallised if its cations' strongest Bragg peak is over half a perfect crystal's. Glassy ones have 0.15 to 0.4 of it, and some lie between.", "The hybrid's gaps of these glasses can miss those of real films by about 2 eV either way. Silica's is 9.9 eV against a measured 8.9 (Afanas'ev and Stesmans, 2000), and MgO's barriers on GaN are 2.3 eV for holes and 0.1 for electrons, against a measured 1.2 and 2.8 (Supardan and colleagues, 2019)."], "quench_ps": 13.8, "partly_crystallised": false, "strongest_bragg_peak_of_the_cations": 0.424, "barriers_ev": {"electrons": -0.899, "holes": 1.78}, "r2scan_gap_at_one_k_point_ev": 1.286, "largest_force_left_ev_angstrom": 0.416, "structure_from_learned_potential": {"lattice_angstrom": [[9.228, 5.328, 0.0], [-9.228, 5.328, 0.0], [0.0, 0.0, 45.176]], "sites_fractional": [["Si", 0.9994, 0.5025, 0.6066], ["Si", 0.1681, 0.8377, 0.6063], ["Si", 0.0011, 0.0057, 0.6078], ["Si", 0.167, 0.339, 0.6068], ["Si", 0.3307, 0.6678, 0.6065], ["Si", 0.3349, 0.1706, 0.6061], ["Si", 0.5025, 0.504, 0.6067], ["Si", 0.665, 0.8387, 0.607], ["Si", 0.5015, 0.0048, 0.6064], ["Si", 0.6681, 0.3395, 0.6066], ["Si", 0.8332, 0.6708, 0.6071], ["Si", 0.8309, 0.1722, 0.6071], ["C", 0.1652, 0.6692, 0.5927], ["C", 0.3343, 0.0035, 0.5921], ["C", 0.167, 0.1711, 0.5935], ["C", 0.3348, 0.5029, 0.5929], ["C", 0.498, 0.8353, 0.5929], ["C", 0.5007, 0.337, 0.5926], ["C", 0.6673, 0.6725, 0.593], ["C", 0.8338, 0.005, 0.5938], ["C", 0.6666, 0.1715, 0.5924], ["C", 0.8349, 0.5052, 0.5925], ["C", 0.0003, 0.8381, 0.5938], ["C", 0.9991, 0.3354, 0.5927], ["Si", 0.1662, 0.667, 0.551], ["Si", 0.3337, 0.0005, 0.5508], ["Si", 0.1665, 0.1673, 0.5512], ["Si", 0.3337, 0.5004, 0.551], ["Si", 0.4995, 0.8334, 0.5511], ["Si", 0.5002, 0.3338, 0.5509], ["Si", 0.6667, 0.6677, 0.5512], ["Si", 0.8335, 0.0009, 0.5514], ["Si", 0.6667, 0.1676, 0.5509], ["Si", 0.8337, 0.5009, 0.551], ["Si", 0.9999, 0.8341, 0.5514], ["Si", 0.9995, 0.3334, 0.551], ["C", 0.1667, 0.5, 0.5371], ["C", 0.3333, 0.8333, 0.5371], ["C", 0.1667, 1.0, 0.5371], ["C", 0.3333, 0.3333, 0.5371], ["C", 0.5, 0.6667, 0.5371], ["C", 0.5, 0.1667, 0.5371], ["C", 0.6667, 0.5, 0.5371], ["C", 0.8333, 0.8333, 0.5371], ["C", 0.6667, 1.0, 0.5371], ["C", 0.8333, 0.3333, 0.5371], ["C", 0.0, 0.6667, 0.5371], ["C", 0.0, 0.1667, 0.5371], ["Si", 0.1667, 0.5, 0.4951], ["Si", 0.3333, 0.8333, 0.4951], ["Si", 0.1667, 1.0, 0.4951], ["Si", 0.3333, 0.3333, 0.4951], ["Si", 0.5, 0.6667, 0.4951], ["Si", 0.5, 0.1667, 0.4951], ["Si", 0.6667, 0.5, 0.4951], ["Si", 0.8333, 0.8333, 0.4951], ["Si", 0.6667, 1.0, 0.4951], ["Si", 0.8333, 0.3333, 0.4951], ["Si", 0.0, 0.6667, 0.4951], ["Si", 0.0, 0.1667, 0.4951], ["C", 0.1667, 0.6667, 0.4812], ["C", 0.3333, 0.0, 0.4812], ["C", 0.1667, 0.1667, 0.4812], ["C", 0.3333, 0.5, 0.4812], ["C", 0.5, 0.8333, 0.4812], ["C", 0.5, 0.3333, 0.4812], ["C", 0.6667, 0.6667, 0.4812], ["C", 0.8333, 0.0, 0.4812], ["C", 0.6667, 0.1667, 0.4812], ["C", 0.8333, 0.5, 0.4812], ["C", 0.0, 0.8333, 0.4812], ["C", 0.0, 0.3333, 0.4812], ["Si", 0.1667, 0.6667, 0.4394], ["Si", 0.3333, 0.0, 0.4394], ["Si", 0.1667, 0.1667, 0.4394], ["Si", 0.3333, 0.5, 0.4394], ["Si", 0.5, 0.8333, 0.4394], ["Si", 0.5, 0.3333, 0.4394], ["Si", 0.6667, 0.6667, 0.4394], ["Si", 0.8333, 0.0, 0.4394], ["Si", 0.6667, 0.1667, 0.4394], ["Si", 0.8333, 0.5, 0.4394], ["Si", 0.0, 0.8333, 0.4394], ["Si", 0.0, 0.3333, 0.4394], ["C", 1.0, 0.5, 0.4256], ["C", 0.1667, 0.8333, 0.4256], ["C", 0.0, 0.0, 0.4256], ["C", 0.1667, 0.3333, 0.4256], ["C", 0.3333, 0.6667, 0.4256], ["C", 0.3333, 0.1667, 0.4256], ["C", 0.5, 0.5, 0.4256], ["C", 0.6667, 0.8333, 0.4256], ["C", 0.5, 1.0, 0.4256], ["C", 0.6667, 0.3333, 0.4256], ["C", 0.8333, 0.6667, 0.4256], ["C", 0.8333, 0.1667, 0.4256], ["Si", 1.0, 0.5, 0.3837], ["Si", 0.1667, 0.8333, 0.3837], ["Si", 0.0, 0.0, 0.3837], ["Si", 0.1667, 0.3333, 0.3837], ["Si", 0.3333, 0.6667, 0.3837], ["Si", 0.3333, 0.1667, 0.3837], ["Si", 0.5, 0.5, 0.3837], ["Si", 0.6667, 0.8333, 0.3837], ["Si", 0.5, 1.0, 0.3837], ["Si", 0.6667, 0.3333, 0.3837], ["Si", 0.8333, 0.6667, 0.3837], ["Si", 0.8333, 0.1667, 0.3837], ["C", 0.1667, 0.6667, 0.3697], ["C", 0.3333, 0.0, 0.3697], ["C", 0.1667, 0.1667, 0.3697], ["C", 0.3333, 0.5, 0.3697], ["C", 0.5, 0.8333, 0.3697], ["C", 0.5, 0.3333, 0.3697], ["C", 0.6667, 0.6667, 0.3697], ["C", 0.8333, 0.0, 0.3697], ["C", 0.6667, 0.1667, 0.3697], ["C", 0.8333, 0.5, 0.3697], ["C", 0.0, 0.8333, 0.3697], ["C", 0.0, 0.3333, 0.3697], ["H", 0.1667, 0.6667, 0.346], ["H", 0.3333, 0.0, 0.346], ["H", 0.1667, 0.1667, 0.346], ["H", 0.3333, 0.5, 0.346], ["H", 0.5, 0.8333, 0.346], ["H", 0.5, 0.3333, 0.346], ["H", 0.6667, 0.6667, 0.346], ["H", 0.8333, 0.0, 0.346], ["H", 0.6667, 0.1667, 0.346], ["H", 0.8333, 0.5, 0.346], ["H", 0.0, 0.8333, 0.346], ["H", 0.0, 0.3333, 0.346], ["Si", 0.9993, 0.498, 0.0008], ["Si", 0.161, 0.8289, 0.0003], ["Si", 0.0013, 0.9992, 0.9995], ["Si", 0.1638, 0.3302, 1.0], ["Si", 0.3306, 0.669, 0.0003], ["Si", 0.3294, 0.1679, 0.9985], ["Si", 0.5029, 0.5028, 0.9989], ["Si", 0.6617, 0.8322, 0.9989], ["Si", 0.4997, 0.001, 0.0], ["Si", 0.6643, 0.3298, 0.9991], ["Si", 0.8307, 0.6681, 0.0004], ["Si", 0.8322, 0.1682, 0.9993], ["C", 0.1642, 0.6651, 0.0149], ["C", 0.3307, 0.9999, 0.0125], ["C", 0.1646, 0.1657, 0.0143], ["C", 0.3326, 0.5001, 0.0124], ["C", 0.4981, 0.8337, 0.0141], ["C", 0.4985, 0.3332, 0.0128], ["C", 0.6655, 0.6687, 0.0142], ["C", 0.8319, 0.9992, 0.0122], ["C", 0.6657, 0.1658, 0.0143], ["C", 0.8314, 0.4996, 0.0129], ["C", 0.9976, 0.8328, 0.0145], ["C", 0.9989, 0.3321, 0.0143], ["Si", 0.1663, 0.6664, 0.056], ["Si", 0.3329, 0.0003, 0.055], ["Si", 0.1663, 0.1664, 0.0557], ["Si", 0.3333, 0.4999, 0.0551], ["Si", 0.4999, 0.8335, 0.0557], ["Si", 0.4996, 0.3332, 0.055], ["Si", 0.6665, 0.6672, 0.0557], ["Si", 0.833, 0.9997, 0.0549], ["Si", 0.6665, 0.1665, 0.0557], ["Si", 0.8328, 0.4999, 0.0553], ["Si", 0.9996, 0.8334, 0.0558], ["Si", 0.9998, 0.3329, 0.0558], ["C", 0.1667, 0.5, 0.0695], ["C", 0.3333, 0.8333, 0.0695], ["C", 0.1667, 1.0, 0.0695], ["C", 0.3333, 0.3333, 0.0695], ["C", 0.5, 0.6667, 0.0695], ["C", 0.5, 0.1667, 0.0695], ["C", 0.6667, 0.5, 0.0695], ["C", 0.8333, 0.8333, 0.0695], ["C", 0.6667, 1.0, 0.0695], ["C", 0.8333, 0.3333, 0.0695], ["C", 0.0, 0.6667, 0.0695], ["C", 0.0, 0.1667, 0.0695], ["Si", 0.1667, 0.5, 0.1115], ["Si", 0.3333, 0.8333, 0.1115], ["Si", 0.1667, 1.0, 0.1115], ["Si", 0.3333, 0.3333, 0.1115], ["Si", 0.5, 0.6667, 0.1115], ["Si", 0.5, 0.1667, 0.1115], ["Si", 0.6667, 0.5, 0.1115], ["Si", 0.8333, 0.8333, 0.1115], ["Si", 0.6667, 1.0, 0.1115], ["Si", 0.8333, 0.3333, 0.1115], ["Si", 0.0, 0.6667, 0.1115], ["Si", 0.0, 0.1667, 0.1115], ["C", 0.1667, 0.6667, 0.1254], ["C", 0.3333, 0.0, 0.1254], ["C", 0.1667, 0.1667, 0.1254], ["C", 0.3333, 0.5, 0.1254], ["C", 0.5, 0.8333, 0.1254], ["C", 0.5, 0.3333, 0.1254], ["C", 0.6667, 0.6667, 0.1254], ["C", 0.8333, 0.0, 0.1254], ["C", 0.6667, 0.1667, 0.1254], ["C", 0.8333, 0.5, 0.1254], ["C", 0.0, 0.8333, 0.1254], ["C", 0.0, 0.3333, 0.1254], ["Si", 0.1667, 0.6667, 0.1672], ["Si", 0.3333, 0.0, 0.1672], ["Si", 0.1667, 0.1667, 0.1672], ["Si", 0.3333, 0.5, 0.1672], ["Si", 0.5, 0.8333, 0.1672], ["Si", 0.5, 0.3333, 0.1672], ["Si", 0.6667, 0.6667, 0.1672], ["Si", 0.8333, 0.0, 0.1672], ["Si", 0.6667, 0.1667, 0.1672], ["Si", 0.8333, 0.5, 0.1672], ["Si", 0.0, 0.8333, 0.1672], ["Si", 0.0, 0.3333, 0.1672], ["C", 1.0, 0.5, 0.181], ["C", 0.1667, 0.8333, 0.181], ["C", 0.0, 0.0, 0.181], ["C", 0.1667, 0.3333, 0.181], ["C", 0.3333, 0.6667, 0.181], ["C", 0.3333, 0.1667, 0.181], ["C", 0.5, 0.5, 0.181], ["C", 0.6667, 0.8333, 0.181], ["C", 0.5, 1.0, 0.181], ["C", 0.6667, 0.3333, 0.181], ["C", 0.8333, 0.6667, 0.181], ["C", 0.8333, 0.1667, 0.181], ["Si", 1.0, 0.5, 0.2229], ["Si", 0.1667, 0.8333, 0.2229], ["Si", 0.0, 0.0, 0.2229], ["Si", 0.1667, 0.3333, 0.2229], ["Si", 0.3333, 0.6667, 0.2229], ["Si", 0.3333, 0.1667, 0.2229], ["Si", 0.5, 0.5, 0.2229], ["Si", 0.6667, 0.8333, 0.2229], ["Si", 0.5, 1.0, 0.2229], ["Si", 0.6667, 0.3333, 0.2229], ["Si", 0.8333, 0.6667, 0.2229], ["Si", 0.8333, 0.1667, 0.2229], ["C", 0.1667, 0.6667, 0.2369], ["C", 0.3333, 0.0, 0.2369], ["C", 0.1667, 0.1667, 0.2369], ["C", 0.3333, 0.5, 0.2369], ["C", 0.5, 0.8333, 0.2369], ["C", 0.5, 0.3333, 0.2369], ["C", 0.6667, 0.6667, 0.2369], ["C", 0.8333, 0.0, 0.2369], ["C", 0.6667, 0.1667, 0.2369], ["C", 0.8333, 0.5, 0.2369], ["C", 0.0, 0.8333, 0.2369], ["C", 0.0, 0.3333, 0.2369], ["H", 0.1667, 0.6667, 0.2606], ["H", 0.3333, 0.0, 0.2606], ["H", 0.1667, 0.1667, 0.2606], ["H", 0.3333, 0.5, 0.2606], ["H", 0.5, 0.8333, 0.2606], ["H", 0.5, 0.3333, 0.2606], ["H", 0.6667, 0.6667, 0.2606], ["H", 0.8333, 0.0, 0.2606], ["H", 0.6667, 0.1667, 0.2606], ["H", 0.8333, 0.5, 0.2606], ["H", 0.0, 0.8333, 0.2606], ["H", 0.0, 0.3333, 0.2606], ["N", 0.011, 0.941, 0.7129], ["O", 0.6347, 0.7562, 0.803], ["Ti", 0.1871, 0.5037, 0.6676], ["O", 0.2585, 0.6208, 0.8648], ["Ti", 0.0728, 0.8413, 0.8207], ["O", 0.0372, 0.6987, 0.9156], ["O", 0.5121, 0.0037, 0.9637], ["O", 0.363, 0.4034, 0.7449], ["O", 0.9444, 0.9007, 0.8], ["O", 0.6634, 0.3139, 0.9636], ["O", 0.0167, 0.9941, 0.963], ["Ti", 0.5173, 0.5368, 0.7238], ["O", 0.5572, 0.2916, 0.7556], ["N", 0.319, 0.3449, 0.9091], ["Ti", 0.3409, 0.5407, 0.8923], ["O", 0.8157, 0.0366, 0.6918], ["O", 0.182, 0.8529, 0.6425], ["Ti", 0.6532, 0.6625, 0.9357], ["O", 0.8214, 0.6655, 0.6431], ["Ti", 0.7737, 0.713, 0.7869], ["O", 0.1501, 0.3129, 0.9636], ["O", 0.0023, 0.3923, 0.6926], ["Ti", 0.6378, 0.9785, 0.6687], ["N", 0.2379, 0.8285, 0.809], ["O", 0.3094, 0.6475, 0.6424], ["O", 0.3348, 0.161, 0.6423], ["Ti", 0.0139, 0.5302, 0.7188], ["O", 0.3569, 0.63, 0.8073], ["O", 0.1416, 0.5019, 0.7431], ["Ti", 0.4982, 0.7695, 0.7814], ["O", 0.6903, 0.6795, 0.6955], ["Ti", 0.3553, 0.7203, 0.7159], ["Ti", 0.8962, 0.4746, 0.7897], ["Ti", 0.1675, 0.8895, 0.7255], ["O", 0.0246, 0.1854, 0.9171], ["O", 0.0136, 0.4939, 0.9644], ["O", 0.1342, 0.8022, 0.9647], ["Ti", 0.0206, 0.0054, 0.7627], ["O", 0.0487, 0.4976, 0.8129], ["Ti", 0.3611, 0.0925, 0.8402], ["O", 0.1807, 0.6651, 0.6949], ["Ti", 0.6549, 0.1925, 0.9327], ["O", 0.3623, 0.9705, 0.8678], ["O", 0.6864, 0.5937, 0.7491], ["Ti", 0.9829, 0.3099, 0.9344], ["O", 0.9208, 0.6598, 0.7958], ["O", 0.6117, 0.0053, 0.9143], ["O", 0.8363, 0.1831, 0.9633], ["Ta", 0.997, 0.0672, 0.6847], ["O", 0.9999, 0.4888, 0.643], ["O", 0.5178, 0.9423, 0.7802], ["O", 0.6469, 0.5376, 0.8085], ["Ti", 0.1814, 0.3534, 0.7342], ["Ti", 0.5465, 0.3314, 0.7938], ["Ti", 0.4747, 0.5358, 0.8223], ["O", 0.1695, 0.0265, 0.8365], ["O", 0.8562, 0.4248, 0.7484], ["Ti", 0.9798, 0.8312, 0.9384], ["O", 0.4973, 0.8607, 0.6953], ["O", 0.8241, 0.8525, 0.7532], ["O", 0.2966, 0.8244, 0.7433], ["Ti", 0.5047, 0.8585, 0.936], ["O", 0.0047, 0.0171, 0.6445], ["O", 0.8149, 0.1787, 0.6437], ["Ti", 0.6718, 0.5187, 0.6651], ["O", 0.4932, 0.6824, 0.9153], ["O", 0.3243, 0.6885, 0.9642], ["O", 0.3113, 0.8066, 0.9163], ["Ti", 0.6769, 0.3458, 0.7225], ["O", 0.1496, 0.9811, 0.9112], ["O", 0.5216, 0.5051, 0.6428], ["O", 0.6834, 0.2151, 0.6983], ["O", 0.8305, 0.8098, 0.9182], ["Ta", 0.4917, 0.3662, 0.8917], ["O", 0.0656, 0.1924, 0.7575], ["O", 0.9906, 0.7014, 0.7283], ["O", 0.5325, 0.2303, 0.9105], ["Ti", 0.3376, 0.0076, 0.6599], ["O", 0.641, 0.8226, 0.9623], ["Ti", 0.154, 0.6435, 0.9398], ["O", 0.1407, 0.2453, 0.6991], ["O", 0.5515, 0.4063, 0.7021], ["O", 0.6465, 0.5343, 0.9079], ["O", 0.8264, 0.6838, 0.9639], ["O", 0.312, 0.1758, 0.9628], ["Ti", 0.343, 0.9498, 0.7784], ["O", 0.439, 0.1257, 0.8023], ["O", 0.1535, 0.4971, 0.9176], ["O", 0.1665, 0.3558, 0.643], ["Ti", 0.8388, 0.745, 0.7214], ["O", 0.7312, 0.3518, 0.8051], ["N", 0.4512, 0.515, 0.8626], ["Ti", 0.2102, 0.6464, 0.8287], ["O", 0.6605, 0.8593, 0.6432], ["O", 0.3352, 0.5397, 0.6991], ["Ta", 0.1936, 0.8538, 0.8913], ["O", 0.4757, 0.272, 0.8537], ["O", 0.3032, 0.0092, 0.6987], ["Ti", 0.8221, 0.3405, 0.667], ["O", 0.3902, 0.361, 0.8044], ["N", 0.5054, 0.0092, 0.6446], ["O", 0.5279, 0.5254, 0.9633], ["N", 0.6881, 0.3651, 0.6443], ["O", 0.4847, 0.6965, 0.744], ["N", 0.1867, 0.9844, 0.7614], ["Ti", 0.1878, 0.1956, 0.9353], ["O", 0.8293, 0.3015, 0.9148], ["O", 0.0746, 0.7526, 0.856], ["O", 0.8216, 0.4914, 0.6945]]}, "structure_after_r2scan": {"lattice_angstrom": [[9.228, 5.328, 0.0], [-9.228, 5.328, 0.0], [0.0, 0.0, 45.176]], "sites_fractional": [["Si", 0.001, 0.5007, 0.6062], ["Si", 0.1693, 0.8348, 0.6065], ["Si", 0.0023, 0.0029, 0.6071], ["Si", 0.1687, 0.3358, 0.6068], ["Si", 0.3323, 0.6652, 0.6064], ["Si", 0.3356, 0.1678, 0.6066], ["Si", 0.503, 0.5012, 0.6061], ["Si", 0.6668, 0.8367, 0.6066], ["Si", 0.5031, 0.002, 0.6064], ["Si", 0.6698, 0.3368, 0.606], ["Si", 0.8342, 0.668, 0.6065], ["Si", 0.8328, 0.1693, 0.6066], ["C", 0.1671, 0.6674, 0.5928], ["C", 0.3354, 0.0013, 0.5923], ["C", 0.1685, 0.1688, 0.5935], ["C", 0.3356, 0.5006, 0.5928], ["C", 0.4992, 0.8329, 0.5929], ["C", 0.5012, 0.334, 0.5926], ["C", 0.6682, 0.6704, 0.5929], ["C", 0.8353, 0.0028, 0.5934], ["C", 0.668, 0.1688, 0.5923], ["C", 0.8363, 0.5032, 0.5921], ["C", 0.0016, 0.8355, 0.5937], ["C", 0.001, 0.3334, 0.5928], ["Si", 0.1665, 0.6668, 0.5509], ["Si", 0.334, 0.0002, 0.5508], ["Si", 0.167, 0.1671, 0.5512], ["Si", 0.3338, 0.4999, 0.5509], ["Si", 0.4995, 0.8329, 0.551], ["Si", 0.5001, 0.333, 0.5509], ["Si", 0.6667, 0.6674, 0.551], ["Si", 0.8338, 0.0006, 0.5512], ["Si", 0.6667, 0.1671, 0.5508], ["Si", 0.8339, 0.5005, 0.5507], ["Si", 0.0002, 0.8335, 0.5512], ["Si", 0.9999, 0.3329, 0.551], ["C", 0.1667, 0.5, 0.5371], ["C", 0.3333, 0.8333, 0.5371], ["C", 0.1667, 1.0, 0.5371], ["C", 0.3333, 0.3333, 0.5371], ["C", 0.5, 0.6667, 0.5371], ["C", 0.5, 0.1667, 0.5371], ["C", 0.6667, 0.5, 0.5371], ["C", 0.8333, 0.8333, 0.5371], ["C", 0.6667, 1.0, 0.5371], ["C", 0.8333, 0.3333, 0.5371], ["C", 0.0, 0.6667, 0.5371], ["C", 0.0, 0.1667, 0.5371], ["Si", 0.1667, 0.5, 0.4951], ["Si", 0.3333, 0.8333, 0.4951], ["Si", 0.1667, 1.0, 0.4951], ["Si", 0.3333, 0.3333, 0.4951], ["Si", 0.5, 0.6667, 0.4951], ["Si", 0.5, 0.1667, 0.4951], ["Si", 0.6667, 0.5, 0.4951], ["Si", 0.8333, 0.8333, 0.4951], ["Si", 0.6667, 1.0, 0.4951], ["Si", 0.8333, 0.3333, 0.4951], ["Si", 0.0, 0.6667, 0.4951], ["Si", 0.0, 0.1667, 0.4951], ["C", 0.1667, 0.6667, 0.4812], ["C", 0.3333, 0.0, 0.4812], ["C", 0.1667, 0.1667, 0.4812], ["C", 0.3333, 0.5, 0.4812], ["C", 0.5, 0.8333, 0.4812], ["C", 0.5, 0.3333, 0.4812], ["C", 0.6667, 0.6667, 0.4812], ["C", 0.8333, 0.0, 0.4812], ["C", 0.6667, 0.1667, 0.4812], ["C", 0.8333, 0.5, 0.4812], ["C", 0.0, 0.8333, 0.4812], ["C", 0.0, 0.3333, 0.4812], ["Si", 0.1667, 0.6667, 0.4394], ["Si", 0.3333, 0.0, 0.4394], ["Si", 0.1667, 0.1667, 0.4394], ["Si", 0.3333, 0.5, 0.4394], ["Si", 0.5, 0.8333, 0.4394], ["Si", 0.5, 0.3333, 0.4394], ["Si", 0.6667, 0.6667, 0.4394], ["Si", 0.8333, 0.0, 0.4394], ["Si", 0.6667, 0.1667, 0.4394], ["Si", 0.8333, 0.5, 0.4394], ["Si", 0.0, 0.8333, 0.4394], ["Si", 0.0, 0.3333, 0.4394], ["C", 1.0, 0.5, 0.4256], ["C", 0.1667, 0.8333, 0.4256], ["C", 0.0, 0.0, 0.4256], ["C", 0.1667, 0.3333, 0.4256], ["C", 0.3333, 0.6667, 0.4256], ["C", 0.3333, 0.1667, 0.4256], ["C", 0.5, 0.5, 0.4256], ["C", 0.6667, 0.8333, 0.4256], ["C", 0.5, 1.0, 0.4256], ["C", 0.6667, 0.3333, 0.4256], ["C", 0.8333, 0.6667, 0.4256], ["C", 0.8333, 0.1667, 0.4256], ["Si", 1.0, 0.5, 0.3837], ["Si", 0.1667, 0.8333, 0.3837], ["Si", 0.0, 0.0, 0.3837], ["Si", 0.1667, 0.3333, 0.3837], ["Si", 0.3333, 0.6667, 0.3837], ["Si", 0.3333, 0.1667, 0.3837], ["Si", 0.5, 0.5, 0.3837], ["Si", 0.6667, 0.8333, 0.3837], ["Si", 0.5, 1.0, 0.3837], ["Si", 0.6667, 0.3333, 0.3837], ["Si", 0.8333, 0.6667, 0.3837], ["Si", 0.8333, 0.1667, 0.3837], ["C", 0.1667, 0.6667, 0.3697], ["C", 0.3333, 0.0, 0.3697], ["C", 0.1667, 0.1667, 0.3697], ["C", 0.3333, 0.5, 0.3697], ["C", 0.5, 0.8333, 0.3697], ["C", 0.5, 0.3333, 0.3697], ["C", 0.6667, 0.6667, 0.3697], ["C", 0.8333, 0.0, 0.3697], ["C", 0.6667, 0.1667, 0.3697], ["C", 0.8333, 0.5, 0.3697], ["C", 0.0, 0.8333, 0.3697], ["C", 0.0, 0.3333, 0.3697], ["H", 0.1667, 0.6667, 0.346], ["H", 0.3333, 0.0, 0.346], ["H", 0.1667, 0.1667, 0.346], ["H", 0.3333, 0.5, 0.346], ["H", 0.5, 0.8333, 0.346], ["H", 0.5, 0.3333, 0.346], ["H", 0.6667, 0.6667, 0.346], ["H", 0.8333, 0.0, 0.346], ["H", 0.6667, 0.1667, 0.346], ["H", 0.8333, 0.5, 0.346], ["H", 0.0, 0.8333, 0.346], ["H", 0.0, 0.3333, 0.346], ["Si", 0.9995, 0.4969, 0.001], ["Si", 0.161, 0.8273, 0.0006], ["Si", 0.0006, 0.9974, 1.0], ["Si", 0.1632, 0.3282, 0.0001], ["Si", 0.3303, 0.6679, 0.0003], ["Si", 0.3294, 0.1665, 0.9991], ["Si", 0.5022, 0.5004, 0.9993], ["Si", 0.6607, 0.8296, 0.9991], ["Si", 0.4997, 0.9989, 0.0002], ["Si", 0.6643, 0.3282, 0.9996], ["Si", 0.83, 0.6658, 0.001], ["Si", 0.8316, 0.1665, 0.9996], ["C", 0.1642, 0.6638, 0.015], ["C", 0.3309, 0.9984, 0.0124], ["C", 0.1643, 0.1643, 0.0145], ["C", 0.332, 0.4988, 0.0122], ["C", 0.4979, 0.8321, 0.0141], ["C", 0.4986, 0.3318, 0.013], ["C", 0.6648, 0.6668, 0.0143], ["C", 0.8311, 0.9975, 0.012], ["C", 0.6654, 0.164, 0.0144], ["C", 0.8316, 0.4981, 0.013], ["C", 0.9974, 0.8312, 0.0146], ["C", 0.9986, 0.3307, 0.0143], ["Si", 0.1662, 0.6661, 0.0561], ["Si", 0.333, 0.9999, 0.0551], ["Si", 0.1661, 0.1661, 0.0558], ["Si", 0.3331, 0.4997, 0.055], ["Si", 0.4998, 0.8331, 0.0557], ["Si", 0.4996, 0.3329, 0.0552], ["Si", 0.6663, 0.667, 0.0558], ["Si", 0.8327, 0.9993, 0.055], ["Si", 0.6664, 0.166, 0.0557], ["Si", 0.833, 0.4996, 0.0554], ["Si", 0.9995, 0.8331, 0.056], ["Si", 0.9997, 0.3326, 0.0558], ["C", 0.1667, 0.5, 0.0695], ["C", 0.3333, 0.8333, 0.0695], ["C", 0.1667, 1.0, 0.0695], ["C", 0.3333, 0.3333, 0.0695], ["C", 0.5, 0.6667, 0.0695], ["C", 0.5, 0.1667, 0.0695], ["C", 0.6667, 0.5, 0.0695], ["C", 0.8333, 0.8333, 0.0695], ["C", 0.6667, 1.0, 0.0695], ["C", 0.8333, 0.3333, 0.0695], ["C", 0.0, 0.6667, 0.0695], ["C", 0.0, 0.1667, 0.0695], ["Si", 0.1667, 0.5, 0.1115], ["Si", 0.3333, 0.8333, 0.1115], ["Si", 0.1667, 1.0, 0.1115], ["Si", 0.3333, 0.3333, 0.1115], ["Si", 0.5, 0.6667, 0.1115], ["Si", 0.5, 0.1667, 0.1115], ["Si", 0.6667, 0.5, 0.1115], ["Si", 0.8333, 0.8333, 0.1115], ["Si", 0.6667, 1.0, 0.1115], ["Si", 0.8333, 0.3333, 0.1115], ["Si", 0.0, 0.6667, 0.1115], ["Si", 0.0, 0.1667, 0.1115], ["C", 0.1667, 0.6667, 0.1254], ["C", 0.3333, 0.0, 0.1254], ["C", 0.1667, 0.1667, 0.1254], ["C", 0.3333, 0.5, 0.1254], ["C", 0.5, 0.8333, 0.1254], ["C", 0.5, 0.3333, 0.1254], ["C", 0.6667, 0.6667, 0.1254], ["C", 0.8333, 0.0, 0.1254], ["C", 0.6667, 0.1667, 0.1254], ["C", 0.8333, 0.5, 0.1254], ["C", 0.0, 0.8333, 0.1254], ["C", 0.0, 0.3333, 0.1254], ["Si", 0.1667, 0.6667, 0.1672], ["Si", 0.3333, 0.0, 0.1672], ["Si", 0.1667, 0.1667, 0.1672], ["Si", 0.3333, 0.5, 0.1672], ["Si", 0.5, 0.8333, 0.1672], ["Si", 0.5, 0.3333, 0.1672], ["Si", 0.6667, 0.6667, 0.1672], ["Si", 0.8333, 0.0, 0.1672], ["Si", 0.6667, 0.1667, 0.1672], ["Si", 0.8333, 0.5, 0.1672], ["Si", 0.0, 0.8333, 0.1672], ["Si", 0.0, 0.3333, 0.1672], ["C", 1.0, 0.5, 0.181], ["C", 0.1667, 0.8333, 0.181], ["C", 0.0, 0.0, 0.181], ["C", 0.1667, 0.3333, 0.181], ["C", 0.3333, 0.6667, 0.181], ["C", 0.3333, 0.1667, 0.181], ["C", 0.5, 0.5, 0.181], ["C", 0.6667, 0.8333, 0.181], ["C", 0.5, 1.0, 0.181], ["C", 0.6667, 0.3333, 0.181], ["C", 0.8333, 0.6667, 0.181], ["C", 0.8333, 0.1667, 0.181], ["Si", 1.0, 0.5, 0.2229], ["Si", 0.1667, 0.8333, 0.2229], ["Si", 0.0, 0.0, 0.2229], ["Si", 0.1667, 0.3333, 0.2229], ["Si", 0.3333, 0.6667, 0.2229], ["Si", 0.3333, 0.1667, 0.2229], ["Si", 0.5, 0.5, 0.2229], ["Si", 0.6667, 0.8333, 0.2229], ["Si", 0.5, 1.0, 0.2229], ["Si", 0.6667, 0.3333, 0.2229], ["Si", 0.8333, 0.6667, 0.2229], ["Si", 0.8333, 0.1667, 0.2229], ["C", 0.1667, 0.6667, 0.2369], ["C", 0.3333, 0.0, 0.2369], ["C", 0.1667, 0.1667, 0.2369], ["C", 0.3333, 0.5, 0.2369], ["C", 0.5, 0.8333, 0.2369], ["C", 0.5, 0.3333, 0.2369], ["C", 0.6667, 0.6667, 0.2369], ["C", 0.8333, 0.0, 0.2369], ["C", 0.6667, 0.1667, 0.2369], ["C", 0.8333, 0.5, 0.2369], ["C", 0.0, 0.8333, 0.2369], ["C", 0.0, 0.3333, 0.2369], ["H", 0.1667, 0.6667, 0.2606], ["H", 0.3333, 0.0, 0.2606], ["H", 0.1667, 0.1667, 0.2606], ["H", 0.3333, 0.5, 0.2606], ["H", 0.5, 0.8333, 0.2606], ["H", 0.5, 0.3333, 0.2606], ["H", 0.6667, 0.6667, 0.2606], ["H", 0.8333, 0.0, 0.2606], ["H", 0.6667, 0.1667, 0.2606], ["H", 0.8333, 0.5, 0.2606], ["H", 0.0, 0.8333, 0.2606], ["H", 0.0, 0.3333, 0.2606], ["N", 0.0128, 0.8817, 0.7051], ["O", 0.6322, 0.6988, 0.8016], ["Ti", 0.2067, 0.4998, 0.6682], ["O", 0.2435, 0.5739, 0.8622], ["Ti", 0.0611, 0.7934, 0.8221], ["O", 0.036, 0.6989, 0.9167], ["O", 0.5149, 0.9994, 0.9637], ["O", 0.3712, 0.3784, 0.7459], ["O", 0.9181, 0.8331, 0.8031], ["O", 0.6662, 0.3115, 0.9641], ["O", 0.0151, 0.9907, 0.9635], ["Ti", 0.5128, 0.5073, 0.7202], ["O", 0.5528, 0.2422, 0.7524], ["N", 0.3206, 0.3325, 0.909], ["Ti", 0.3397, 0.519, 0.8926], ["O", 0.8252, 0.014, 0.6923], ["O", 0.185, 0.8462, 0.6427], ["Ti", 0.6492, 0.6525, 0.9357], ["O", 0.8207, 0.658, 0.6426], ["Ti", 0.7684, 0.6545, 0.7843], ["O", 0.1471, 0.3074, 0.9637], ["O", 0.0115, 0.379, 0.6906], ["Ti", 0.652, 0.9842, 0.6678], ["N", 0.2131, 0.7518, 0.8091], ["O", 0.3161, 0.6448, 0.6426], ["O", 0.336, 0.1555, 0.643], ["Ti", 0.0272, 0.4961, 0.7211], ["O", 0.351, 0.5568, 0.8046], ["O", 0.1373, 0.4472, 0.7446], ["Ti", 0.4948, 0.7149, 0.7821], ["O", 0.6907, 0.6514, 0.6955], ["Ti", 0.3839, 0.7155, 0.7152], ["Ti", 0.8914, 0.421, 0.7887], ["Ti", 0.174, 0.8571, 0.7244], ["O", 0.0257, 0.1823, 0.9171], ["O", 0.0157, 0.4933, 0.9644], ["O", 0.1348, 0.7996, 0.965], ["Ti", 0.0233, 0.9569, 0.7708], ["O", 0.0364, 0.4276, 0.8109], ["Ti", 0.3474, 0.1105, 0.8355], ["O", 0.1987, 0.6445, 0.6974], ["Ti", 0.6645, 0.1858, 0.9351], ["O", 0.3315, 0.9846, 0.8653], ["O", 0.6918, 0.5487, 0.7463], ["Ti", 0.9885, 0.3084, 0.9347], ["O", 0.9092, 0.6005, 0.7968], ["O", 0.6198, 0.9988, 0.9153], ["O", 0.8341, 0.1807, 0.9633], ["Ta", 0.0007, 0.0346, 0.6848], ["O", 0.0012, 0.4864, 0.6425], ["O", 0.5031, 0.8808, 0.7872], ["O", 0.6309, 0.4729, 0.8038], ["Ti", 0.1785, 0.2974, 0.7404], ["Ti", 0.5488, 0.276, 0.7907], ["Ti", 0.4677, 0.4747, 0.8227], ["O", 0.1575, 0.9929, 0.823], ["O", 0.8574, 0.3865, 0.7471], ["Ti", 0.9742, 0.8245, 0.9395], ["O", 0.5183, 0.8632, 0.6957], ["O", 0.854, 0.8062, 0.7522], ["O", 0.3121, 0.7975, 0.7444], ["Ti", 0.5048, 0.8515, 0.936], ["O", 0.0079, 0.0109, 0.6436], ["O", 0.8175, 0.1734, 0.6437], ["Ti", 0.6702, 0.5104, 0.6636], ["O", 0.4899, 0.6701, 0.9148], ["O", 0.3245, 0.6895, 0.9641], ["O", 0.3136, 0.8067, 0.9147], ["Ti", 0.6791, 0.3261, 0.7205], ["O", 0.1477, 0.9845, 0.9138], ["O", 0.5203, 0.4987, 0.6424], ["O", 0.6963, 0.2045, 0.696], ["O", 0.8261, 0.8029, 0.9186], ["Ta", 0.4991, 0.3491, 0.8938], ["O", 0.0681, 0.1451, 0.7647], ["O", 0.0106, 0.6656, 0.7316], ["O", 0.5278, 0.2115, 0.9134], ["Ti", 0.3411, 0.0012, 0.66], ["O", 0.6372, 0.8145, 0.9623], ["Ti", 0.1539, 0.6425, 0.9399], ["O", 0.1383, 0.2069, 0.7041], ["O", 0.5455, 0.3762, 0.6999], ["O", 0.6499, 0.5217, 0.909], ["O", 0.8241, 0.6788, 0.9644], ["O", 0.3116, 0.1736, 0.9633], ["Ti", 0.3313, 0.8915, 0.7822], ["O", 0.436, 0.0768, 0.804], ["O", 0.1576, 0.4945, 0.9182], ["O", 0.1728, 0.3494, 0.6434], ["Ti", 0.8532, 0.6956, 0.7182], ["O", 0.7229, 0.2894, 0.8024], ["N", 0.4528, 0.4934, 0.8622], ["Ti", 0.2054, 0.5776, 0.8246], ["O", 0.6662, 0.8593, 0.6428], ["O", 0.3638, 0.5335, 0.6965], ["Ta", 0.1932, 0.8608, 0.8929], ["O", 0.494, 0.2656, 0.8559], ["O", 0.3165, 0.9863, 0.6995], ["Ti", 0.8341, 0.3436, 0.6652], ["O", 0.3747, 0.2821, 0.8093], ["N", 0.5087, 0.0045, 0.6448], ["O", 0.5254, 0.5183, 0.9635], ["N", 0.6916, 0.3577, 0.6439], ["O", 0.4994, 0.6748, 0.7429], ["N", 0.1824, 0.9372, 0.7621], ["Ti", 0.1858, 0.1849, 0.9358], ["O", 0.8323, 0.2987, 0.9155], ["O", 0.0567, 0.756, 0.8603], ["O", 0.8246, 0.4867, 0.6952]]}, "definitions": "The barrier for holes is the channel's valence edge less the insulator's, and that for electrons is the insulator's conduction edge less the channel's. By our own rule, the glass's valence edge passes over one filled level for every 20 anions, which in oxides usually puts it 0.2 to 0.7 eV under the highest, and with nitrogen can put it further. Its conduction edge passes over up to as many empty levels that are spread over fewer than ten atoms.", "run_times": ["r²SCAN and HSE06 on the channel's crystal (8 atoms): 8 s on 16 vCPUs (Intel Xeon).", "melt, quench and vibrations of the glass with PET-MAD, 6 runs (106 atoms): 1,967 to 2,781 s each on 4 vCPUs (AMD EPYC).", "r²SCAN relaxation of the glass in the DFT code, 6 runs (106 atoms): 292 to 1,946 s each on 16 vCPUs (AMD EPYC, Intel Xeon).", "levels of the glass in the DFT code, once with HSE06 and twice with dielectric-dependent PBE0, 6 runs (106 atoms): 282 to 633 s each on 16 vCPUs (AMD EPYC, Intel Xeon).", "melt and quench of the insulator on the channel with PET-MAD, 10 runs (277 atoms): 1,419 to 4,903 s each on 16 vCPUs (AMD EPYC).", "r²SCAN relaxation of the stack in the DFT code, 10 runs (373 atoms): 224 to 1,053 s each on 16 vCPUs (AMD EPYC, Intel Xeon)."]}